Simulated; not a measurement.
{"formula": "Hf2MnNi9", "space_group": "P4/mmm", "property": "Bader charges", "method": {"name": "r²SCAN, with Bader's analysis of the density", "program": "our DFT code", "known_error": "In our tests on over 100 crystals, our DFT code's and VASP's mean charges of an element differed by 0.01 e in the median, and by about 0.3 e at most, in perchlorates, where our DFT code's match a calculation with all the electrons."}, "notes": ["Sites are numbered by element in the order of the structure's list, and are given only where an element's atoms differ by 0.05 e or more.", "A Bader charge is not an oxidation state: in a salt it's usually smaller, and in an alloy it also counts how the atoms share the space.", "Our own script averages the atoms' charges, and gives any maximum of the density on a bond between two like atoms of a non-metal or metalloid to those atoms.", "Electrons between the atoms, as in an electride, count as an atom's unless the density has a maximum there.", "The values leave out spin–orbit coupling.", "The remaining notes are on the crystal's structure and ground state.", "r²SCAN can give a metal moments that are too large, or that the real one lacks, and can choose the wrong order."], "caution": "The crystal's structure or ground state is in some doubt; see the notes after the results.", "values": {"mean_charges_e": {"Hf": 1.59, "Mn": 0.7, "Ni": -0.43}, "charges_of_unlike_sites_e": {"Ni1": -0.2, "Ni2": -0.51, "Ni3": -0.54, "Ni4": -0.39}, "mean_basin_volumes_Å3": {"Hf": 11.9, "Mn": 10.3, "Ni": 12.4}}, "structure": {"cell": {"a": 3.659, "c": 10.904}, "sites": [["Hf", "2g", 0, 0, 0.3277], ["Mn", "1a", 0, 0, 0], ["Ni", "1c", 0.5, 0.5, 0], ["Ni", "2e", 0, 0.5, 0.5], ["Ni", "2h", 0.5, 0.5, 0.3307], ["Ni", "4i", 0, 0.5, 0.1579]], "relaxed_in": "r²SCAN", "starting_structure": "a calculated one from the Alexandria database"}, "ground_state": {"method": "r²SCAN", "program": "our DFT code", "energy_above_hull_meV_per_atom": 38, "magnetic_order": "ferromagnetic", "kind_of_order_is_decided_in_this_method": false}, "notes_on_the_results": {"notes": ["The remaining notes are on the crystal's structure and ground state.", "The magnetic order is undecided, since the lowest states are too close to rank with confidence."]}, "run_times": {"this_property": ["Our DFT code, r²SCAN single point with Bader charges (12 atoms, 784 k-points, spin-polarised): 63 s on 16 vCPUs (AMD EPYC)."]}}